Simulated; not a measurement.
{"formula": "AlNb3(AsO4)6", "space_group": "R3", "property": "refractive index and optical absorption", "method": {"name": "r²SCAN by independent particles, moved to HSE06's gap, without excitons, local fields, phonons or spin–orbit coupling", "program": "dft", "known_error": "In our tests on 54 crystals with direct gaps over 1.2 eV, it missed the refractive index measured below the gap by 3% on average, while Abbe numbers were about a quarter too high, and absorption near the edge was often only half the measured."}, "notes": ["The onsets share the error of HSE06's gap. In our tests on 35 oxides of early transition metals to which it gave over 4 eV, HSE06's gap was always wider than the measured one, mostly an edge of absorption, by 1.0 eV on average.", "Coordinates of k are in the reciprocal axes of the conventional cell.", "The remaining notes are on the crystal's structure and ground state.", "In a wide-gap oxide of Ti, V, Nb, Ta, Mo or W, the gap in r²SCAN is typically 0 to 15% below the measured edge of absorption, by our tests."], "values": {"refractive_index_at_long_wavelengths": 1.81, "electronic_permittivity": 3.27, "refractive_index_at_589_nm": 1.85, "refractive_index_at_589_nm_by_polarisation": {"across c": 1.85, "along c": 1.84}, "birefringence_at_long_wavelengths": 0.008, "birefringence_at_589_nm": 0.009, "abbe_number": 29, "onset_of_direct_absorption_at_1_per_μm_eV": 4.95, "onset_above_band_gap_eV": 0.07, "onset_of_direct_absorption_at_10_per_μm_eV": 5.23, "direct_absorption_at_589_nm_per_μm": 0, "efficiency_of_an_ideal_solar_cell_0.5_μm_thick_by_direct_absorption_percent": 0.0}, "structure": {"cell": {"a": 8.75, "c": 23.016}, "sites": [["Al", "3a", 0, 0, 0.0011], ["Nb", "3a", 0, 0, 0.2171], ["Nb", "3a", 0, 0, 0.4968], ["Nb", "3a", 0, 0, 0.7113], ["As", "9b", 0.0091, 0.735, 0.1013], ["As", "9b", 0.0161, 0.2951, 0.6078], ["O", "9b", 0.0208, 0.1943, 0.5457], ["O", "9b", 0.0692, 0.8537, 0.7556], ["O", "9b", 0.0882, 0.8837, 0.0491], ["O", "9b", 0.1579, 0.4773, 0.9317], ["O", "9b", 0.1548, 0.6665, 0.1128], ["O", "9b", 0.1608, 0.6834, 0.8323], ["O", "9b", 0.196, 0.4608, 0.3264], ["O", "9b", 0.2035, 0.0834, 0.9541]], "relaxed_in": "r²SCAN", "starting_structure": "a guess, made by putting other elements into another crystal's structure, and relaxing or resizing it with learned potentials"}, "ground_state": {"method": "r²SCAN", "program": "dft", "energy_above_hull_meV_per_atom": 0, "magnetic_order": "none"}, "notes_on_the_results": {"notes": ["Every transition is moved up by 1.15 eV, which makes the least direct gap 4.91 eV, as in HSE06. The band gap in HSE06 is 4.88 eV, and without phonons nothing is absorbed between the two.", "The transition across r²SCAN's least direct gap, at the zone-boundary point k = (0, 0.5, 1), is forbidden or nearly so: its Kane energy 2|p|²/m is under 0.01 eV. The first transition at that point whose mean Kane energy is 1 eV or more lies 1.08 eV higher.", "Up to 12 eV, the mean ε₂, smoothed by 0.1 eV, has peaks of 4.8 at 6.2 eV, 2.1 at 9.8 eV and 3.2 at 11.4 eV."]}, "run_times": {"this_property": ["HSE06 single point with band energies (34 atoms, 16 k-points, bands at 2 k-points): 58 s on 16 vCPUs (AMD EPYC).", "r²SCAN single point with independent-particle optics (34 atoms, 50 k-points, 260 bands, k·p interpolation between the k-points): 47 s on 16 vCPUs (AMD EPYC).", "r²SCAN single point with independent-particle optics (34 atoms, 50 k-points, 1 k-point for the optics, 75 empty bands): 26 s on 16 vCPUs (AMD EPYC).", "Together these used 35 vCPU-minutes."]}}